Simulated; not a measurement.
{"series": "Capture at the levels of Si_Ga–v_N in wurtzite GaN", "what_changes": "the charge", "about": "These values are gathered from the members' own records, and the series may have further members that aren't given here. A pair of members is compared in the methods that have both. The methods disagree on it if two put it in opposite orders, each by more than any stated margin, and it's otherwise too close to tell if one is within that margin. Signs are counted likewise. A percentage is null where the mean size is within the margin. Agreement between methods doesn't show that they're right.", "quantities": [{"quantity": "the level above the valence band, in eV", "methods_and_checks": ["DFT, in supercells of 120 to 224 sites, with the screened hybrid HSE06, r²SCAN with 1/ε∞ of exact exchange (DD-r²SCAN), the middle-range hybrid HISS and plain r²SCAN. Each has its own band edges and its own curves, along the line between the two charges' minima. A small v is a vacancy. HSE06's levels passed their lab check, missing 55 measured ones, mostly in Si, Ge and GaN, by 0.13 eV on average (10% of the gap), while HISS's and r²SCAN's failed it. HSE06's differences within a host missed by 0.14 eV, nearly their own mean size, its only three in oxides were about 0.4 eV too shallow, and no gate oxide or silicon nitride was checked."], "members": [{"member": "(+2/+1)", "note": "Its own record has further notes.", "HSE06": 2.3, "DD-r²SCAN": 2.48, "HISS": 2.74, "r²SCAN": 1.68}, {"member": "(+1/0)", "note": "Its own record has further notes.", "HSE06": 2.81, "DD-r²SCAN": 3.15, "HISS": 3.36, "r²SCAN": 2.25}], "agreement": {"margin": 0.03, "all methods": {"on_each_member's_sign": {"disagree": 0}, "on_each_pair's_order": {"disagree": 0}}, "DD-r²SCAN against HSE06": {"on_each_member's_sign": {"disagree": 0}, "on_each_pair's_order": {"disagree": 0}, "mean_difference": 0.26, "mean_absolute_difference_as_percent_of_the_mean_size": 10.2, "mean_absolute_difference_in_changes_between_members_as_percent_of_their_mean_size": 31.4}, "HISS against HSE06": {"on_each_member's_sign": {"disagree": 0}, "on_each_pair's_order": {"disagree": 0}, "mean_difference": 0.495, "mean_absolute_difference_as_percent_of_the_mean_size": 19.4, "mean_absolute_difference_in_changes_between_members_as_percent_of_their_mean_size": 21.6}, "r²SCAN against HSE06": {"on_each_member's_sign": {"disagree": 0}, "on_each_pair's_order": {"disagree": 0}, "mean_difference": -0.59, "mean_absolute_difference_as_percent_of_the_mean_size": 23.1, "mean_absolute_difference_in_changes_between_members_as_percent_of_their_mean_size": 11.8}}}, {"quantity": "the mean of the two charges' relaxation energies, in eV", "methods_and_checks": ["DFT, in supercells of 120 to 224 sites, with the screened hybrid HSE06, r²SCAN with 1/ε∞ of exact exchange (DD-r²SCAN), the middle-range hybrid HISS and plain r²SCAN. Each has its own band edges and its own curves, along the line between the two charges' minima. A small v is a vacancy. These missed their lab check: 20 in HSE06, mostly in GaN, were too large by 0.17 eV on average (53% of their mean), as an offset and not a factor, though changes within a host were good to 28%."], "members": [{"member": "(+2/+1)", "note": "Its own record has further notes.", "HSE06": 0.66, "DD-r²SCAN": 0.68, "HISS": 0.73, "r²SCAN": 0.61}, {"member": "(+1/0)", "note": "Its own record has further notes.", "HSE06": 0.86, "DD-r²SCAN": 0.91, "HISS": 0.98, "r²SCAN": 0.83}], "agreement": {"margin": 0.03, "all methods": {"on_each_member's_sign": {"disagree": 0}, "on_each_pair's_order": {"disagree": 0}}, "DD-r²SCAN against HSE06": {"on_each_member's_sign": {"disagree": 0}, "on_each_pair's_order": {"disagree": 0}, "mean_difference": 0.035, "mean_absolute_difference_as_percent_of_the_mean_size": 4.6, "mean_absolute_difference_in_changes_between_members_as_percent_of_their_mean_size": 15.0}, "HISS against HSE06": {"on_each_member's_sign": {"disagree": 0}, "on_each_pair's_order": {"disagree": 0}, "mean_difference": 0.095, "mean_absolute_difference_as_percent_of_the_mean_size": 12.5, "mean_absolute_difference_in_changes_between_members_as_percent_of_their_mean_size": 25.0}, "r²SCAN against HSE06": {"on_each_member's_sign": {"disagree": 0}, "on_each_pair's_order": {"disagree": 0}, "mean_difference": -0.04, "mean_absolute_difference_as_percent_of_the_mean_size": 5.3, "mean_absolute_difference_in_changes_between_members_as_percent_of_their_mean_size": 10.0}}}, {"quantity": "the classical barrier to capturing an electron, in eV, where the level is in the gap and the curves give one under 2.5", "methods_and_checks": ["DFT, in supercells of 120 to 224 sites, with the screened hybrid HSE06, r²SCAN with 1/ε∞ of exact exchange (DD-r²SCAN), the middle-range hybrid HISS and plain r²SCAN. Each has its own band edges and its own curves, along the line between the two charges' minima. A small v is a vacancy. These missed their lab check: half of 16 in HSE06 were 0.12 to 2.3 eV where the measured activation energy is under 0.09, so a high one doesn't show that the real capture is slow."], "members": [{"member": "(+2/+1)", "note": "Its own record has further notes. r²SCAN's rests on an extended curve.", "HSE06": 0.03, "r²SCAN": 0.0}, {"member": "(+1/0)", "note": "Its own record has further notes.", "HSE06": 0.08, "DD-r²SCAN": 0.05, "HISS": 0.02}]}, {"quantity": "the classical barrier to capturing a hole, in eV, where the level is in the gap and the curves give one under 2.5", "methods_and_checks": ["DFT, in supercells of 120 to 224 sites, with the screened hybrid HSE06, r²SCAN with 1/ε∞ of exact exchange (DD-r²SCAN), the middle-range hybrid HISS and plain r²SCAN. Each has its own band edges and its own curves, along the line between the two charges' minima. A small v is a vacancy. These missed their lab check: half of 16 in HSE06 were 0.12 to 2.3 eV where the measured activation energy is under 0.09, so a high one doesn't show that the real capture is slow."], "members": [{"member": "(+2/+1)", "note": "Its own record has further notes."}, {"member": "(+1/0)", "note": "Its own record has further notes."}]}]}